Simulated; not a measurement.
{"formula": "Fr2NaDyI6", "space_group": "Fm-3m", "property": "band gap", "method": {"name": "HSE06, without phonons or spin–orbit coupling, but for the values that name the coupling", "program": "our DFT code", "known_error": "In our tests on ten ionic halides to which it gave 4 to 6 eV, HSE06 was 1.1 to 2.6 eV narrower than the measured band gap."}, "notes": ["Real 4f levels can lie within the gap, and absorb light below it.", "The remaining notes are on the crystal's structure and ground state.", "Nearly all the compounds of Fr from which the hull is built are copies of like elements' compounds, so a missing competing phase is likelier than usual.", "Dy is calculated as trivalent, with its 4f electrons held in the core, so their moment and levels are left out. Its PAW file is pslibrary's, regenerated with an added f projector that was set by agreement with VASP.", "The ground state's values with spin–orbit coupling are our DFT code's without it, plus the changes that VASP finds in r²SCAN, since our DFT code can't add it with our PAW files that hold 4f electrons in the core."], "caution": "The crystal's structure or ground state is in some doubt; see the notes after the results.", "values": {"band_gap_eV": 4.22, "gap_type": "direct", "valence_top_at": "Γ", "conduction_bottom_at": "Γ", "least_direct_gap_eV": 4.22, "band_gap_with_spin_orbit_eV": 3.97, "least_direct_gap_with_spin_orbit_eV": 3.97}, "structure": {"cell": {"a": 12.125}, "sites": [["Fr", "8c", 0.25, 0.25, 0.25], ["Na", "4a", 0, 0, 0], ["Dy", "4b", 0.5, 0.5, 0.5], ["I", "24e", 0.2534, 0, 0]], "relaxed_in": "r²SCAN+rVV10", "starting_structure": "a guess, made by putting other elements into another crystal's structure, with its cell estimated from like compounds, by learned potentials and a fit to DFT's volumes"}, "ground_state": {"method": "r²SCAN+rVV10", "program": "our DFT code", "energy_above_hull_meV_per_atom": 3, "band_gap_eV": 3.63, "band_gap_with_spin_orbit_eV": 3.37, "magnetic_order_without_4f_moments": "none"}, "notes_on_the_results": {"notes": ["The gap with spin–orbit coupling is HSE06's, less the 0.25 eV that the coupling takes from the gap in VASP's r²SCAN on this structure. That is only an estimate, and may be too wide, since VASP's band edges weren't searched for. The least direct gap with it is estimated in the same way. The coupling can't be added in our DFT code, since our PAW files with 4f electrons in the core are only scalar-relativistic.", "The remaining notes are on the crystal's structure and ground state.", "The ground state's band edges weren't searched for again with spin–orbit coupling, so its gap with that may be too wide."]}, "run_times": {"this_property": ["Our DFT code, HSE06 single point with band energies (10 atoms, 16 k-points, bands at 2 k-points): 49 s on 32 vCPUs (Intel Xeon)."]}}